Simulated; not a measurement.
{"formula": "CaPd2Sn", "space_group": "Pmmn", "property": "relaxed structure and formation energy", "method": {"name": "r²SCAN", "program": "dft", "known_error": "On alloys and other crystals with few anions or none in our tests, it missed measured formation enthalpies by 0.05 eV per atom and volumes by 1.5% on average. Its competing phases and elements may have used any of our builds. Put on one zero, their energies agreed within 0.13 meV per atom in nine of ten, but about one magnetic run in fifty ended in another state."}, "notes": ["A learned potential took the relaxation's first steps, and DFT finished it. No distortion of lower symmetry was looked for, except any that an order of spins or orbitals brings, so the crystal may be unstable against one.", "The values with spin–orbit coupling rest on a further run, with no atom moved. All the others leave it out.", "The hull is built from a list of measured and predicted phases of these elements, in the same method. Most of those were relaxed by a learned potential and then loosely by DFT, which in a few left the potential's cell as it was.", "In our tests the cohesive energies of 22 transition metals missed by 0.4 eV per atom on average, and a compound carries its elements' errors in proportion.", "The states at the Fermi level are averaged over about 0.1 eV.", "The formation energy is relative to fcc Ca, fcc Pd (ferromagnetic in r²SCAN, unlike the real metal; the moments lower that metal by about 10 meV per Pd atom) and grey Sn.", "r²SCAN puts grey tin, the reference for Sn, about 0.1 eV per atom too far below white tin, the metal (against the real difference in Mehl et al., arXiv:2010.07168). So a metal's formation energy can be about 0.1 eV too high for each Sn atom, as our fit to measured intermetallics also finds, with a wide scatter. That changes its energy above the hull only where elemental Sn is a competing phase."], "values": {"formation_energy_eV_per_atom": -0.746, "energy_above_hull_meV_per_atom": 21, "cohesive_energy_eV_per_atom": 4.13, "band_gap_eV": 0.0, "states_at_fermi_level_per_eV_per_atom": 0.38, "unenhanced_sommerfeld_coefficient_mJ_per_K2_per_mol_of_atoms": 0.89, "density_g_per_cm3": 7.26, "volume_Å3_per_atom": 21.25, "magnetic_order": "none", "formation_energy_with_spin_orbit_eV_per_atom": -0.741, "band_gap_with_spin_orbit_eV": 0.0, "states_at_fermi_level_with_spin_orbit_per_eV_per_atom": 0.38, "dimensions_of_bonding": 3, "is_polar": false, "nearest_neighbours_Å": {"Pd–Sn": 2.71, "Ca–Pd": 2.95}, "neighbours": {"Ca": "8 Pd (2 at 2.95, 2 at 3.12 and 4 at 3.22 Å) and 6 Sn (2 at 3.46, 2 at 3.52 and 2 at 3.62 Å)", "Pd": "3 Sn (2 at 2.71 and 1 at 2.72 Å), 3 Pd (1 at 2.84 and 2 at 2.88 Å) and 4 Ca (1 at 2.95, 1 at 3.12 and 2 at 3.22 Å)", "Sn": "6 Pd (4 at 2.71 and 2 at 2.72 Å) and 6 Ca (2 at 3.46, 2 at 3.52 and 2 at 3.62 Å)"}, "lowest_mixture_of_other_formulas": [{"formula": "Ca2Pd9Sn3", "space_group": "Cmcm", "share_of_atoms": 0.438, "formation_energy_eV_per_atom": -0.657, "structure_is_by_analogy": true}, {"formula": "CaPdSn", "space_group": "Pnma", "share_of_atoms": 0.375, "formation_energy_eV_per_atom": -0.843, "structure_is_from": "the Materials Project"}, {"formula": "Ca2Pd3Sn", "space_group": "R-3m", "share_of_atoms": 0.188, "formation_energy_eV_per_atom": -0.806, "structure_is_by_analogy": true}], "energy_above_that_mixture_meV_per_atom": 8}, "structure": {"origin_choice": 2, "cell": {"a": 4.609, "b": 6.882, "c": 5.361}, "sites": [["Ca", "2a", 0.25, 0.25, 0.1689], ["Pd", "4e", 0.25, 0.044, 0.6506], ["Sn", "2b", 0.25, 0.75, 0.3115]], "relaxed_in": "r²SCAN", "before_relaxation": {"source": "a calculated one from the Alexandria database", "space_group": "Pmmn", "origin_choice": 2, "cell": {"a": 4.642, "b": 6.857, "c": 5.373}, "sites": [["Ca", "2a", 0.25, 0.25, 0.174], ["Pd", "4e", 0.25, 0.0395, 0.6576], ["Sn", "2b", 0.25, 0.75, 0.2998]]}}, "notes_on_the_results": {"notes": ["The crystal lies 21 meV per atom above another structure of this formula, one built by analogy with a form of EuPd₂Ge, in space group Pna2_1. That structure has a formation energy of −0.767 eV per atom and 21.0 Å³ per atom, and is listed with 16 atoms in its primitive cell. On its own mesh of k-points, that structure's gap is zero in r²SCAN.", "No lower state came from starting with parallel spins."]}, "run_times": {"relaxation_and_ground_state": ["The learned potential PET-MAD, first guess at the structure, which DFT may not use (8 atoms): 11 s on 4 vCPUs (AMD EPYC).", "r²SCAN single point, 5 runs (8 atoms): from 11 s (200 k-points, light settings) to 27 s (540 k-points) on 4 vCPUs (Intel Xeon), summing to 87 s.", "r²SCAN relaxation (8 atoms, 240 k-points, 5 steps): 6 s on 16 vCPUs (Intel Xeon).", "r²SCAN single point with band energies (8 atoms, 240 k-points, bands at 246 k-points): 6 s on 16 vCPUs (AMD EPYC).", "r²SCAN single point with density of states (8 atoms, 128 k-points, 1,024-point k-mesh for the density of states): 20 s on 16 vCPUs (Intel Xeon).", "r²SCAN+SOC single point with density of states (8 atoms, 128 k-points, 1,024-point k-mesh for the density of states): 25 s on 16 vCPUs (AMD EPYC).", "Together these used 22 vCPU-minutes."]}}